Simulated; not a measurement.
{"formula": "BaO", "space_group": "P6_3/m", "property": "band gap under pressure", "method": {"name": "r²SCAN+rVV10, from cells of slightly less and more volume with the shape and atoms relaxed, at 0 K", "program": "dft", "known_error": "In our tests of r²SCAN on nine mostly stiff crystals without moments, the gap's dE/d ln V was on average 1.0 eV from the measured one and its dE/dP 7 meV per GPa, though a soft crystal's error per GPa can be many times that."}, "notes": ["The remaining notes are on the crystal's structure and ground state.", "The gap in r²SCAN+rVV10 is typically 20 to 30% too narrow, by our tests."], "values": {"gap_slope_with_pressure_meV_per_GPa": -66.9, "gap_slope_with_log_volume_eV": 2.19, "least_direct_gap_slope_with_log_volume_eV": 1.3, "hydrostatic_bulk_modulus_GPa": 32.7}, "measured": ["Measured on BaO (Fm-3m): bulk modulus 74.06 GPa (298 K, isothermal).", "Measured on BaO (Fm-3m): bulk modulus 75.4 GPa.", "Measured on BaO (Fm-3m): bulk modulus 72 GPa (adiabatic)."], "structure": {"cell": {"a": 9.959, "c": 4.404}, "sites": [["Ba", "6h", 0.0792, 0.4036, 0.25], ["O", "6h", 0.0738, 0.6576, 0.25]], "relaxed_in": "r²SCAN+rVV10", "starting_structure": "a calculated one from the Alexandria database"}, "ground_state": {"method": "r²SCAN+rVV10", "program": "dft", "energy_above_hull_meV_per_atom": 211, "band_gap_eV": 1.32, "magnetic_order": "none"}, "notes_on_the_results": {"notes": ["With 2% less and more volume (steps of 0.02 in ln V), and the shape and atoms relaxed, the pressure changes by +0.60 and −0.71 GPa, which is a bulk modulus of 32.7 GPa. Each 1% of volume changes a by 0.69% and c by −0.39%.", "The r²SCAN+rVV10 gap changes by −41 meV when squeezed and by +47 meV when stretched, so dE/d ln V is 2.19 eV and dE/dP is −66.9 meV per GPa.", "The least direct gap changes by −23 meV when squeezed and by +30 meV when stretched, so its dE/d ln V is 1.30 eV and its dE/dP is −39.9 meV per GPa.", "The remaining notes are on the crystal's structure and ground state.", "The crystal lies 211 meV per atom above another structure of this formula, a measured one (COD 9008599) in space group Fm-3m."]}, "run_times": {"this_property": ["r²SCAN+rVV10 relaxation in a fixed cell, 7 runs (12 atoms, 144 k-points): from 7 s (1 step) to 14 s (4 steps) on 16 vCPUs (Intel Xeon), summing to 66 s.", "r²SCAN+rVV10 single point with band energies, 3 runs (12 atoms, bands at 36 k-points): from 6 s to 10 s (both of those: 45 k-points) on 16 vCPUs (Intel Xeon), summing to 24 s.", "Together these used 24 vCPU-minutes."]}}